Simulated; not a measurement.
{"formula": "SrGaF5", "space_group": "C2/c", "property": "band gap", "method": {"name": "HSE06, without phonons or spin–orbit coupling, but for the values that name the coupling", "program": "dft"}, "values": {"band_gap_eV": 8.35, "gap_type": "direct", "valence_top_at": "Γ", "conduction_bottom_at": "Γ", "least_direct_gap_eV": 8.35, "band_gap_with_spin_orbit_eV": 8.35}, "structure": {"cell": {"a": 9.259, "b": 6.655, "c": 7.779, "beta": 114.99}, "sites": [["Sr", "4e", 0, 0.4532, 0.25], ["Ga", "4a", 0, 0, 0], ["F", "4e", 0, 0.0619, 0.25], ["F", "8f", 0.0122, 0.2818, 0.9731], ["F", "8f", 0.2177, 0.0185, 0.6116]], "relaxed_in": "r²SCAN", "starting_structure": "a calculated one from the Open Quantum Materials Database"}, "ground_state": {"method": "r²SCAN", "program": "dft", "energy_above_hull_meV_per_atom": 34, "band_gap_eV": 6.88, "magnetic_order": "none"}, "notes_on_the_results": {"notes": ["Spin–orbit coupling doesn't change the gap in r²SCAN on this structure, and so is taken not to change HSE06's.", "The remaining notes are on the crystal's structure and ground state.", "The crystal lies 34 meV per atom above another structure of this formula, one built by analogy with a form of SrAlF₅, in space group P2_1/c."], "on_the_method": {"known_error": "In our tests on 19 halides to which it gave over 6 eV, HSE06 was 2 eV narrower than the measured gap on average."}}, "run_times": {"this_property": ["HSE06 single point with band energies (14 atoms, 30 k-points, bands at 5 k-points): 22 s on 16 vCPUs (AMD EPYC).", "r²SCAN+SOC single point with band energies (14 atoms, 48 k-points, with a search for the band edges over many further k-points): 14 s on 16 vCPUs (AMD EPYC).", "Together these used 9.6 vCPU-minutes.", "Of these, the runs added for a study of the band edges with spin–orbit coupling (methods run: r²SCAN+SOC) used 3.7 vCPU-minutes.", "A calculation may also rest on runs that weren't added for it."]}}